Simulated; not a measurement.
{"formula": "Mg2CdTeSe2", "space_group": "Cmc2_1", "property": "refractive index and optical absorption", "method": {"name": "r²SCAN+rVV10 by independent particles, moved to HSE06's gap, without excitons, local fields, phonons or spin–orbit coupling", "program": "dft", "known_error": "In our tests on 54 crystals with direct gaps over 1.2 eV, it missed the refractive index measured below the gap by 3% on average, while Abbe numbers were about a quarter too high, and absorption near the edge was often only half the measured."}, "notes": ["If p, d or f levels of Te form a band edge, spin–orbit coupling mixes them, which can shrink the spread between polarisations.", "The onsets share the error of HSE06's gap. In our tests on 150 semiconductors to which it gave 1 to 4 eV, HSE06 missed the measured gap by 0.3 eV on average, and was up to about 1 eV too narrow in ionic ones.", "The remaining notes are on the crystal's structure and ground state.", "The gap in r²SCAN+rVV10 is typically 20 to 30% too narrow, by our tests.", "With spin–orbit coupling a gap in r²SCAN+rVV10 is usually too narrow, so it needn't be nearer the real one than the gap without."], "caution": "Some of these results are doubtful; see the notes after them.", "structure": {"cell": {"a": 13.077, "b": 7.498, "c": 7.064}, "sites": [["Mg", "8b", 0.1778, 0.156, 0], ["Cd", "4a", 0, 0.3163, 0.4743], ["Te", "4a", 0, 0.3206, 0.8734], ["Se", "8b", 0.1733, 0.1613, 0.3641]], "relaxed_in": "r²SCAN+rVV10", "starting_structure": "a calculated one from the Alexandria database"}, "values": {"refractive_index_at_long_wavelengths": 2.29, "electronic_permittivity": 5.24, "refractive_index_at_589_nm": 2.43, "refractive_index_at_589_nm_by_polarisation": {"along a": 2.43, "along b": 2.43, "along c": 2.45}, "birefringence_at_long_wavelengths": 0.015, "birefringence_at_589_nm": 0.021, "abbe_number": 11, "onset_of_direct_absorption_at_1_per_μm_eV": 2.89, "onset_above_band_gap_eV": 0.07, "onset_of_direct_absorption_at_10_per_μm_eV": 3.85, "direct_absorption_at_589_nm_per_μm": 0, "efficiency_of_an_ideal_solar_cell_0.5_μm_thick_by_direct_absorption_percent": 5.9}, "ground_state": {"method": "r²SCAN+rVV10", "program": "dft", "energy_above_hull_meV_per_atom": 57, "magnetic_order": "none"}, "notes_on_the_results": {"notes": ["Every transition is moved up by 0.37 eV, which makes the least direct gap 2.82 eV, as in HSE06. That is also its band gap.", "The transition across r²SCAN+rVV10's least direct gap, at Γ, is allowed: its Kane energy 2|p|²/m is 3.79 eV, as a mean over polarisations (11 along a, 0.00 along b and 0.00 along c). Another strong transition lies only 0.07 eV higher, and isn't counted.", "Some polarisation reaches 1 per μm at 2.84 eV, and at 2.92 eV all of them do, a spread of 0.08 eV. By axis, it is first reached at 2.84 eV along a, 2.89 eV along b and 2.92 eV along c.", "Up to 10 eV, the mean ε₂, smoothed, has a peak of 8.9 at 5.5 eV.", "Sunlight (AM1.5G) offers 3.0 mA/cm² above the band gap of 2.82 eV, of which a film 500 nm thick on a mirror, with no reflection at its front, absorbs 2.6. With only the radiative loss of a perfect absorber with that gap, a film's efficiency would be 5.9%.", "Spin–orbit coupling, which is left out, narrows the least direct gap by 0.19 eV, and may move the onsets by as much. The Abbe number would be lower, with the edge so near to blue light."]}, "run_times": {"this_property": ["HSE06 single point (12 atoms, 36 k-points): 14 s on 16 vCPUs (AMD EPYC).", "r²SCAN+rVV10 single point with independent-particle optics, 2 runs (12 atoms, 60 k-points): 41 s (1 k-point for the optics, 23 empty bands) and 8.2 min (62 empty bands) on 4 vCPUs (AMD EPYC).", "Together these used 39 vCPU-minutes."]}}